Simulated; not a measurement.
{"step": "SiH2SiH2* → 2 SiH2*", "face": "HfSi(210)", "about": "Part of a network of reactions for the thermal atomic layer deposition of HfSi on itself. The slab was cut from the crystal at rev-vdW-DF2's lattice (a = 6.878, b = 3.778, c = 5.234 Å), and is 6.0 Å thick, with its lowest 42% of atoms held and Si outermost. In rev-vdW-DF2 it had the lowest surface energy of 39 endings of 9 low-index faces that aren't polar, each in its smallest cell, at chemical potentials midway between those of the film's equilibria with its two neighbouring solids. In rev-vdW-DF2's tests of this slab with Cl, CO and an adatom, a finer k-mesh than the energies' moved an energy of adsorption by up to 0.004 eV (0.2%), a wider cell (where the site was the same) by 0.009 eV (0.5%), and more held layers by 0.07 eV (4.1%), where the percentages are of those energies' mean size.", "method": "Plane-wave PAW DFT in our DFT code. rev-vdW-DF2 made the structures and vibrations, from starts that learned potentials proposed, and r²SCAN+rVV10, optB88-vdW and RPBE are single points on those structures. optB88-vdW is close kin to rev-vdW-DF2, so their agreement shows little, and RPBE has no dispersion, so it binds large fragments too weakly. A star marks what is adsorbed. Each fragment is alone in its cell on a clean face, where a film that grows is crowded and rough. Energies are electronic, with no zero-point energy unless they say so. The slab is Hf24Si24, with its lowest 20 atoms held, in a cell of 1.07 nm² by 22.5 Å, with a dipole correction. Its k-mesh is 2×2 shifted for structures and 3×3 for energies, which are extrapolated from a Gaussian smearing of 0.2 eV. Each energy had a search for lower electronic states. rev-vdW-DF2's also tested for a magnet, and the other methods have spin only where it found one. Wavenumbers are with the slab held still, so by the reduced mass the stretch of a bond to one of its atoms is too low, by up to about half where that atom is much the lighter. Reactants and products are each at their lowest found, and apart, from runs that aren't among those timed here. Atoms count as bonded within 1.22 times the sum of their covalent radii plus 0.1 Å, and hollows of different stacking aren't told apart.", "search": "The learned potential PET-MAD began 18 scans and 40 guesses with the bonds half made, and refined the lowest, which it also tried at 24 other places. Another learned potential climbed from 32 copies of the lowest tops. DFT tried 4 of the lowest paths, and a lower one may exist. Moves between sites and conformers are taken to be faster than the step. One calculator jumped between all these structures, which is the likely cause of any warning on its trajectory's energy.", "known_errors": ["Against 15 barriers of small molecules on Ru, Rh, Ir and NiAl, derived from measurements (three are those of functionals that match molecular beams, one of them RPBE), the mean absolute error was 0.41 eV (46% of the mean size) in rev-vdW-DF2, 0.50 (55%) in r²SCAN+rVV10, 0.35 (39%) in optB88-vdW and 0.16 (18%) in RPBE. On average rev-vdW-DF2 put the 7 from the gas 0.56 eV (77%) too low, the 5 splittings on the surface 0.29 eV (31%) too low and the 3 recombinations 0.28 eV (22%) too high. In rev-vdW-DF2, 29 differences between them of over 0.2 eV (0.87 on average) were 58% off, and 86% had the right sign. So rev-vdW-DF2 missed our pass mark (0.2 eV and 25%, with differences under 50% off and 85% right in sign). RPBE met it. Trends between faces are barely tested. No measured case had a halogen, a precursor or a large ligand, or was on Mo or a silicide.", "A random 162 steps were searched again on PET-MAD alone, about three times as hard and from another seed. In rev-vdW-DF2 its top was over 0.1 eV lower (about 14% of a typical barrier) in 24, and that much higher in 11. Only 10 of the lower ones were converged saddles that lead to the products, and those were at most 0.5 eV lower.", "As a test of the program alone, VASP made r²SCAN+rVV10 single points on the same structures for 1099 steps of smaller fragments without spin. Its barriers differed from our DFT code's by a mean 0.004 eV (0.6% of their mean size), and by at most 0.03."], "outcome": "The top is a saddle that was converged on DFT's forces, with a negative curvature along its mode. DFT relaxations from its two sides gave the structures before and after it. Those could stop at 0.05 eV/Å, so either may be a shelf and no true minimum.", "top_above_the_reactants_eV": {"rev-vdW-DF2": 0.85, "r²SCAN+rVV10": 0.98, "optB88-vdW": 0.87, "RPBE": 0.93, "range": "0.13 eV, 14% of their mean size (0.13 eV without RPBE)"}, "reaction_energy_eV": {"rev-vdW-DF2": 0.24, "r²SCAN+rVV10": 0.34, "optB88-vdW": 0.18, "RPBE": 0.25, "range": "0.16 eV, 63% of their mean size (0.16 eV without RPBE)", "signs": "agree"}, "rates": {"about": "By transition-state theory, at kT/h over the highest in free energy of the top and the two sides, with no tunnelling, diffusion or count of equivalent paths. Where two fragments meet, a constant is per site, and is to be multiplied by both coverages. The adsorbate's atoms vibrate harmonically on a rigid slab, with imaginary modes and those under 50 cm⁻¹ raised to that, which understates the entropy of what is loosely bound.", "°C": [200, 300, 400], "forward": {"rev-vdW-DF2_zero_point_change_to_the_top_eV": -0.03, "rev-vdW-DF2_prefactor_over_the_top_at_300_°C_per_s": "7.6e+12", "log10_rate_constant_per_s": {"rev-vdW-DF2": [4.1, 5.7, 6.8], "r²SCAN+rVV10": [2.8, 4.6, 5.8], "optB88-vdW": [4.0, 5.5, 6.7], "RPBE": [3.2, 5.0, 6.2], "range": [1.3, 1.1, 1.0], "range_without_RPBE": [1.3, 1.1, 1.0]}}, "backward": {"rev-vdW-DF2_zero_point_change_to_the_top_eV": -0.01, "rev-vdW-DF2_prefactor_over_the_top_at_300_°C_per_s": "5.0e+12", "log10_rate_constant_per_s": {"rev-vdW-DF2": [6.3, 7.4, 8.2], "r²SCAN+rVV10": [6.1, 7.3, 8.1], "optB88-vdW": [5.5, 6.8, 7.7], "RPBE": [5.6, 6.8, 7.7], "range": [0.8, 0.6, 0.5], "range_without_RPBE": [0.8, 0.6, 0.5]}}}, "in_rev-vdW-DF2": {"apart": {"SiH2SiH2*": "Si to 2 Hf and 1 Si (×2); H to 1 Hf (×2)", "SiH2*": "Si to 2 Hf and 1 Si; H to 1 Hf"}, "along_the_path": {"before": {"eV_against_the_top_on_the_structures_mesh": -0.16, "parting_Si1–Si4_Å": 2.88, "bonded": "Si to 2 Hf and 1 Si (×2); H to 1 Hf (×2)"}, "top": {"eV_against_the_top_on_the_structures_mesh": 0.0, "parting_Si1–Si4_Å": 3.29, "bonded": "Si to 3 Hf and 1 Si; H to 1 Hf (×2); Si to 2 Hf and 1 Si"}, "after": {"eV_against_the_top_on_the_structures_mesh": -0.16, "parting_Si1–Si4_Å": 3.8, "bonded": "Si to 2 Hf and 1 Si (×2); H to 1 Hf (×2)"}}, "at_the_top": {"bonds_to_the_slab_Å": {"Si1–Si(s)": [2.43], "Si1–Hf(s)": [2.61, 2.89, 3.13], "H2–Hf(s)": [2.06], "Si4–Si(s)": [2.42], "Si4–Hf(s)": [2.62, 2.9], "H6–Hf(s)": [2.09]}, "own_bonds_Å": {"Si1–H2": 1.6, "Si1–H3": 1.49, "Si4–H5": 1.5, "Si4–H6": 1.59}, "bader_charge_e": -0.94, "bader_charges_e": {"Si1": 0.72, "H2": -0.65, "H3": -0.6, "Si4": 0.87, "H5": -0.62, "H6": -0.66}, "work_function_eV": {"clean": 4.4, "with_it": 4.35}, "d_band_centre_of_the_bonded_atoms_when_clean_eV": 1.42, "largest_move_of_a_slab_atom_Å": 0.32, "wavenumbers_cm-1": "129i 151 175 193 285 294 399 434 481 495 579 597 1167 1182 1525 1618 2073 2121", "structure_Å": "Si1 0.00 0.00 1.15; H2 1.52 0.50 1.25; H3 -0.36 -0.12 2.60; Si4 -0.76 -3.18 1.57; H5 -1.01 -3.77 2.93; H6 -2.27 -2.78 1.27; Si(s) -0.86 -0.73 -1.00; Hf(s) 1.62 0.61 -0.81; Hf(s) -1.42 1.97 -0.41; Hf(s) 0.94 -2.59 -0.34; Hf(s) -2.38 -2.90 -0.82; Si(s) -0.66 -4.98 -0.04"}}, "run_times": ["a search for a fragment's poses with the learned potential PET-MAD (54 atoms): 113 s on 16 vCPUs (Intel Xeon).", "a search for a step's saddles with the learned potential PET-MAD (54 atoms): 264 s on 16 vCPUs (Intel Xeon).", "rev-vdW-DF2 search for a saddle and its ends in our DFT code, with the learned potential PET-MAD choosing the steps, 2 runs (54 atoms): 411 to 1,144 s each on 16 vCPUs (AMD EPYC, Intel Xeon).", "rev-vdW-DF2 relaxation of a slab in our DFT code (48 atoms): 69 s on 16 vCPUs (Intel Xeon).", "rev-vdW-DF2 single point on a slab in our DFT code, with a search for lower electronic states, 3 runs (48 to 54 atoms): 25 to 264 s each on 16 vCPUs (AMD EPYC, Intel Xeon).", "r²SCAN+rVV10 single point on a slab in our DFT code, with a search for lower electronic states, 2 runs (48 to 54 atoms): 90 to 196 s each on 16 vCPUs (AMD EPYC, Intel Xeon).", "optB88-vdW single point on a slab in our DFT code, with a search for lower electronic states, 2 runs (48 to 54 atoms): 31 to 50 s each on 16 vCPUs (AMD EPYC).", "RPBE single point on a slab in our DFT code, with a search for lower electronic states, 2 runs (48 to 54 atoms): 24 to 52 s each on 16 vCPUs (AMD EPYC, Intel Xeon).", "searches for saddles and their ends with a learned potential, and not DFT (54 atoms): 18 s on one shared H100.", "rev-vdW-DF2 force constants of an adsorbate by finite differences in our DFT code (54 atoms): 424 s on 16 vCPUs (AMD EPYC)."]}